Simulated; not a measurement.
{"formula": "C4H10ClNO2", "space_group": "P2_1/c", "property": "electric field gradients and quadrupole couplings", "method": {"name": "r²SCAN+rVV10", "program": "dft", "known_error": "In our tests on 74 crystals, 83 quadrupole couplings of various elements lay typically 10% from the measured ones, and within 25% four times in five, though small ones can be far off."}, "notes": ["The gradients are for atoms at rest. Vzz is the tensor's principal value of largest size. A coupling is the size of eQVzz/h, for the isotope's tabulated quadrupole moment Q (Stone, IAEA, INDC(NDS)-0833, 2021). A site's number counts its element's sites in the structure's order.", "Our tests had no ²H, and no ¹⁴N in a molecule. Where water or a CH₃, NH₃ or NH₄ group turns, a measured coupling is an average, and can be far smaller.", "The remaining notes are on the crystal's structure and ground state.", "In a crystal of molecules, the gap in r²SCAN+rVV10 was typically 35 to 45% narrower than by G₀W₀ in our tests."], "caution": "Some of these results are doubtful; see the notes after them.", "values": {"sites": {"C1": {"Vzz_1e21_V_per_m2": 3.53, "asymmetry": 0.88}, "C2": {"Vzz_1e21_V_per_m2": 5.43, "asymmetry": 0.19}, "C3": {"Vzz_1e21_V_per_m2": 0.73, "asymmetry": 0.3}, "C4": {"Vzz_1e21_V_per_m2": 3.47, "asymmetry": 0.4}, "H1": {"Vzz_1e21_V_per_m2": 2.79, "asymmetry": 0.03, "isotope": "2H", "quadrupole_coupling_size_MHz": 0.193, "highest_NQR_line_MHz": 0.146}, "H2": {"Vzz_1e21_V_per_m2": 2.7, "asymmetry": 0.09, "isotope": "2H", "quadrupole_coupling_size_MHz": 0.187, "highest_NQR_line_MHz": 0.144}, "H3": {"Vzz_1e21_V_per_m2": 2.73, "asymmetry": 0.08, "isotope": "2H", "quadrupole_coupling_size_MHz": 0.188, "highest_NQR_line_MHz": 0.145}, "H4": {"Vzz_1e21_V_per_m2": 2.76, "asymmetry": 0.05, "isotope": "2H", "quadrupole_coupling_size_MHz": 0.191, "highest_NQR_line_MHz": 0.145}, "H5": {"Vzz_1e21_V_per_m2": 2.65, "asymmetry": 0.05, "isotope": "2H", "quadrupole_coupling_size_MHz": 0.183, "highest_NQR_line_MHz": 0.139}, "H6": {"Vzz_1e21_V_per_m2": 2.59, "asymmetry": 0.09, "isotope": "2H", "quadrupole_coupling_size_MHz": 0.179, "highest_NQR_line_MHz": 0.138}, "H7": {"Vzz_1e21_V_per_m2": 2.7, "asymmetry": 0.03, "isotope": "2H", "quadrupole_coupling_size_MHz": 0.187, "highest_NQR_line_MHz": 0.141}, "H8": {"Vzz_1e21_V_per_m2": 2.77, "asymmetry": 0.01, "isotope": "2H", "quadrupole_coupling_size_MHz": 0.191, "highest_NQR_line_MHz": 0.144}, "H9": {"Vzz_1e21_V_per_m2": 2.53, "asymmetry": 0.06, "isotope": "2H", "quadrupole_coupling_size_MHz": 0.175, "highest_NQR_line_MHz": 0.134}, "H10": {"Vzz_1e21_V_per_m2": 2.77, "asymmetry": 0.07, "isotope": "2H", "quadrupole_coupling_size_MHz": 0.192, "highest_NQR_line_MHz": 0.147}, "O1": {"Vzz_1e21_V_per_m2": 15.0, "asymmetry": 0.35, "isotope": "17O", "quadrupole_coupling_size_MHz": 9.25, "highest_NQR_line_MHz": 2.71}, "O2": {"Vzz_1e21_V_per_m2": -14.4, "asymmetry": 0.05, "isotope": "17O", "quadrupole_coupling_size_MHz": 8.93, "highest_NQR_line_MHz": 2.68}, "N": {"Vzz_1e21_V_per_m2": 2.63, "asymmetry": 0.11, "isotope": "14N", "quadrupole_coupling_size_MHz": 1.3, "highest_NQR_line_MHz": 1.01}, "Cl": {"Vzz_1e21_V_per_m2": 2.58, "asymmetry": 0.65, "Vzz_axis": "at 13° to the line to its nearest atom, an H", "isotope": "35Cl", "quadrupole_coupling_size_MHz": 5.1, "highest_NQR_line_MHz": 2.72}}}, "structure": {"cell": {"a": 8.949, "b": 12.359, "c": 5.864, "beta": 103.98}, "sites": [["C", "4e", 0.1127, 0.1423, 0.2445], ["C", "4e", 0.1504, 0.6612, 0.2533], ["C", "4e", 0.1744, 0.5908, 0.0555], ["C", "4e", 0.2241, 0.0913, 0.1215], ["H", "4e", 0.0702, 0.5868, 0.9129], ["H", "4e", 0.1156, 0.743, 0.1945], ["H", "4e", 0.187, 0.1049, 0.9329], ["H", "4e", 0.2092, 0.5092, 0.1174], ["H", "4e", 0.2318, 0.0044, 0.1542], ["H", "4e", 0.2525, 0.6639, 0.3989], ["H", "4e", 0.2668, 0.6246, -0.0149], ["H", "4e", 0.3774, 0.2221, 0.1981], ["H", "4e", 0.4237, 0.1192, 0.3862], ["H", "4e", 0.4492, 0.1107, 0.1076], ["O", "4e", 0.0315, 0.6158, 0.3583], ["O", "4e", 0.1519, 0.1991, 0.4172], ["N", "4e", 0.3782, 0.1386, 0.2103], ["Cl", "4e", 0.4942, 0.6159, 0.74]], "relaxed_in": "r²SCAN+rVV10", "starting_structure": "a measured one from the Crystallography Open Database"}, "ground_state": {"method": "r²SCAN+rVV10", "program": "dft", "energy_above_hull_meV_per_atom": 134, "magnetic_order": "none"}, "notes_on_the_results": {"notes": ["By Löwdin's projections, Cl's p orbital along the axis of Vzz holds 1.85 electrons, and the two across it 1.93 each on average. These counts move charge from anions to cations, so they compare only between sites with like neighbours, and to about 0.03 electron. In our tests an imbalance of under 0.2 electron followed the gradient poorly.", "Where the asymmetry is near 1, Vzz's sign and axis say little."]}, "run_times": {"this_property": ["r²SCAN+rVV10 single point with electric field gradients (72 atoms, 72 k-points): 10 s on 16 vCPUs (AMD EPYC).", "r²SCAN+rVV10 single point (72 atoms, 72 k-points): 46 s on 16 vCPUs (Intel Xeon).", "Together these used 15 vCPU-minutes."]}}